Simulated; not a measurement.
{"formula": "Mn2As2O7", "space_group": "C2/m", "property": "altermagnetism and spin splitting", "method": {"name": "r²SCAN+U (U = 1.7 eV on Mn)", "program": "dft", "known_error": "Its classing of a given order agreed with a second analysis for all 137 antiferromagnets in our tests, so it is as sure as the calculated order and structure."}, "notes": ["These values belong to the calculated collinear order, which may well not be the real one, and another order would have others.", "The remaining notes are on the crystal's structure and ground state.", "In our tests on oxides of divalent Mn or Ni, the gap in r²SCAN with a U was mostly too narrow, by up to 1.8 eV.", "r²SCAN+U can choose the wrong magnetic order, or give one to a crystal that really has none."], "caution": "The crystal's structure or ground state is in some doubt; see the notes after the results.", "values": {"is_altermagnet": false, "largest_spin_moment_within_a_sphere_μB": 4.24}, "structure": {"cell": {"a": 6.78, "b": 8.774, "c": 4.822, "beta": 102.72}, "sites": [["Mn", "4g", 0, 0.3069, 0], ["As", "4i", 0.2308, 0, 0.4055], ["O", "2c", 0, 0, 0.5], ["O", "4i", 0.3949, 0, 0.7213], ["O", "8j", 0.2346, 0.1592, 0.2149]], "relaxed_in": "r²SCAN+U (U = 1.7 eV on Mn)", "starting_structure": "a measured one from the Crystallography Open Database"}, "ground_state": {"method": "r²SCAN+U", "program": "dft", "energy_above_hull_meV_per_atom": 0, "magnetic_order": "antiferromagnetic"}, "notes_on_the_results": {"notes": ["In the calculated order, spins are opposed in all of the Mn–Mn pairs at 3.39 Å and in all at 3.53 Å. The real crystal's pattern can be another.", "It isn't an altermagnet, since a translation takes one spin's atoms to the other's, which makes the two spins' bands the same at every k-point. None of the orders that were searched is one.", "The remaining notes are on the crystal's structure and ground state.", "In rougher runs, whose k-points may differ, another magnetic order has nearly the lowest one's energy, and a gap in r²SCAN+U that is about 0.3 eV narrower."]}}